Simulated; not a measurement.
{"formula": "Cs2(AsF6)Cl", "space_group": "R-3m", "property": "orbital make-up of the electronic states", "method": {"name": "r²SCAN, with Löwdin's projections of the states", "program": "our DFT code", "known_error": "In our tests on 61 crystals, our DFT code and VASP agreed within 0.05 eV on a centre and 1 point on a share nine times in ten, but another choice of orbitals often changes a share by 10 to 60% of itself, and typically moves a centre by 0.1 eV, or by 0.3 for an early metal's d and 0.7 for a metal's p."}, "notes": ["Our DFT code projects the states on free atoms' orbitals, made orthogonal by Löwdin's method, and our own script averages over energy, so counts and shares are approximate.", "A shell's centre is the mean energy of the middle 80% of its filled states, over all its element's atoms, and its marks are the means around their 10% and 90% points. Its count includes its share of the bonds, so a formally empty shell has one too.", "What a shell has below the lowest energy that is counted, as in the 2s bands of N, O and F, is left out, so its count can be short.", "Energies are from the valence-band top, and states are counted down to −12 eV, or −17 for Cs 5p and As 4s. A shell may have gaps between its marks, so its centre is a mean and needn't be a level. Weight in a distant band can pull a mark far out, and the centre too.", "The shares of the highest filled and the lowest empty state are means over any states that are degenerate with them. Those within 0.3 eV can differ, since a flatter band nearby can outweigh that state.", "The rest of the states lies in shells that aren't named, such as most elements' outer s, or in no orbital, as between the atoms. Most metals' empty p shells aren't projected on, so their neighbours' counts and shares take in part of that weight.", "The empty d shell of Cs isn't projected on, so the other atoms' shares take in part of that weight.", "These states are calculated without spin–orbit coupling, which would split Cs 5p.", "The remaining notes are on the crystal's structure and ground state.", "The gap of a halide in r²SCAN is typically 25 to 35% too narrow, by our tests."], "values": {"filled_shells": {"Cs 5p": {"electrons_per_atom": 6.0, "centre_eV": -6.21, "lower_mark_eV": -6.4, "upper_mark_eV": -5.3}, "As 4s": {"electrons_per_atom": 0.6, "centre_eV": -11.0, "lower_mark_eV": -11.1, "upper_mark_eV": -10.9}, "As 4p": {"electrons_per_atom": 0.9, "centre_eV": -7.24, "lower_mark_eV": -7.4, "upper_mark_eV": -6.7}, "Cl 3p": {"electrons_per_atom": 5.8, "centre_eV": -0.13, "lower_mark_eV": -0.2, "upper_mark_eV": 0.0}, "F 2p": {"electrons_per_atom": 5.6, "centre_eV": -4.43, "lower_mark_eV": -7.4, "upper_mark_eV": -3.0}}, "shares_within_0.3_eV_of_the_valence_band_top_percent": {"Cl 3p": 96, "the rest": 4}, "shares_within_0.3_eV_of_the_conduction_band_bottom_percent": {"As 4s": 38, "F 2p": 35, "Cl 3p": 1, "the rest": 26}, "shares_of_the_highest_filled_state_percent": {"Cl 3p": 98, "the rest": 2}, "shares_of_the_lowest_empty_state_percent": {"As 4s": 34, "F 2p": 31, "the rest": 34}}, "structure": {"cell": {"a": 5.392, "c": 54.613}, "sites": [["Cs", "6c", 0, 0, 0.1173], ["Cs", "6c", 0, 0, 0.284], ["As", "3a", 0, 0, 0], ["As", "3b", 0, 0, 0.5], ["Cl", "6c", 0, 0, 0.4166], ["F", "18h", 0.1516, 0.8484, 0.0185], ["F", "18h", 0.152, 0.848, 0.4816]], "relaxed_in": "r²SCAN", "starting_structure": "a calculated one from the Alexandria database"}, "ground_state": {"method": "r²SCAN", "program": "our DFT code", "energy_above_hull_meV_per_atom": 21, "magnetic_order": "none"}, "notes_on_the_results": {"notes": ["The highest energy at which Cs 5p holds most of the states is −6.07 eV, and the next band begins 0.75 eV above that."]}, "run_times": {"this_property": ["Our DFT code, r²SCAN single point with density of states (20 atoms, 6×6×6 k-mesh, 12×12×12 k-mesh for the density of states): 87 s on 16 vCPUs (Intel Xeon)."]}}